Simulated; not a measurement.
{"formula": "Ca9O2F14", "space_group": "P-3", "property": "Bader charges", "method": {"name": "r²SCAN, with Bader's analysis of the density", "program": "our DFT code", "known_error": "In our tests on over 100 crystals, our DFT code's and VASP's mean charges of an element differed by 0.01 e in the median, and by about 0.3 e at most, in perchlorates, where our DFT code's match a calculation with all the electrons."}, "notes": ["Sites are numbered by element in the order of the structure's list, and are given only where an element's atoms differ by 0.05 e or more.", "A Bader charge is not an oxidation state: in a salt it's usually smaller, and in an alloy it also counts how the atoms share the space.", "Our own script averages the atoms' charges, and gives any maximum of the density on a bond between two like atoms of a non-metal or metalloid to those atoms.", "The remaining notes are on the crystal's structure and ground state.", "The gap of a halide in r²SCAN is typically 25 to 35% too narrow, by our tests."], "structure": {"cell": {"a": 6.71, "c": 9.316}, "sites": [["Ca", "1a", 0, 0, 0], ["Ca", "2d", "1/3", "2/3", 0.0259], ["Ca", "6g", 0.0464, 0.3489, 0.3385], ["O", "2d", "1/3", "2/3", 0.2572], ["F", "2c", 0, 0, 0.2553], ["F", "6g", 0.043, 0.6878, 0.9088], ["F", "6g", 0.0613, 0.3761, 0.5901]], "relaxed_in": "r²SCAN", "starting_structure": "a calculated one from the Alexandria database"}, "values": {"mean_charges_e": {"Ca": 1.65, "O": -1.45, "F": -0.86}, "charges_of_unlike_sites_e": {"Ca1": 1.71, "Ca2": 1.64, "Ca3": 1.65}, "mean_basin_volumes_Å3": {"Ca": 11.9, "O": 16.9, "F": 15.8}}, "ground_state": {"method": "r²SCAN", "program": "our DFT code", "energy_above_hull_meV_per_atom": 44, "magnetic_order": "none"}, "run_times": {"this_property": ["Our DFT code, r²SCAN single point with Bader charges (25 atoms, 150 k-points): 12 s on 16 vCPUs (AMD EPYC)."]}}